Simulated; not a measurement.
{"formula": "BaZr2N3", "space_group": "Immm", "property": "Bader charges", "method": {"name": "r²SCAN, with Bader's analysis of the density", "program": "our DFT code", "known_error": "In our tests on over 100 crystals, our DFT code's and VASP's mean charges of an element differed by 0.01 e in the median, and by about 0.3 e at most, in perchlorates, where our DFT code's match a calculation with all the electrons."}, "notes": ["Sites are numbered by element in the order of the structure's list, and are given only where an element's atoms differ by 0.05 e or more.", "A Bader charge is not an oxidation state: in a salt it's usually smaller, and in an alloy it also counts how the atoms share the space.", "Our own script averages the atoms' charges, and gives any maximum of the density on a bond between two like atoms of a non-metal or metalloid to those atoms.", "Electrons between the atoms, as in an electride, count as an atom's unless the density has a maximum there."], "values": {"mean_charges_e": {"Ba": 1.26, "Zr": 2.12, "N": -1.83}, "charges_of_unlike_sites_e": {"N1": -1.78, "N2": -1.86}, "mean_basin_volumes_Å3": {"Ba": 23.6, "Zr": 12.3, "N": 15.6}}, "structure": {"cell": {"a": 3.746, "b": 4.507, "c": 11.252}, "sites": [["Ba", "2a", 0, 0, 0], ["Zr", "4i", 0, 0, 0.3135], ["N", "2c", 0.5, 0.5, 0], ["N", "4j", 0.5, 0, 0.2131]], "relaxed_in": "r²SCAN", "starting_structure": "a calculated one from the Alexandria database"}, "ground_state": {"method": "r²SCAN", "program": "our DFT code", "energy_above_hull_meV_per_atom": 46, "magnetic_order": "none"}, "run_times": {"this_property": ["Our DFT code, r²SCAN single point with Bader charges (6 atoms, 1,125 k-points): 18 s on 4 vCPUs (AMD EPYC)."]}}